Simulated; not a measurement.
{"formula": "Ba2Sb2S5", "space_group": "Ima2", "property": "Mössbauer parameters", "of": {"nucleus": "121Sb"}, "method": {"name": "r²SCAN+rVV10", "program": "dft", "known_error": "In our tests its isomer shifts missed 16 measured ones by 0.5 mm/s on average, and its quadrupole couplings missed 83 measured ones of various elements, three of them Sb's, by 10% in the median."}, "notes": ["The parameters are for atoms at rest. Velocities are for the γ ray of 37.13 keV. The coupling is eQVzz, for the ground level's tabulated quadrupole moment Q of −543 mb (Stone, IAEA, INDC(NDS)-0833, 2021). A site's number counts its element's sites in the structure's order.", "The isomer shift is against InSb, from the density at the nucleus by a straight line that is fitted to the measured shifts of 16 sites. In our tests that line put InSb itself at +0.47 mm/s, and not at zero. How well it ranks similar crystals hasn't been tested.", "Spin–orbit coupling is left out, which can move the gradients at and beside Sb. In our tests it moved some heavy elements' by next to nothing, and Bi's in Bi₂Se₃ by over half.", "Where the asymmetry is near 1, the signs and Vzz's axis say little.", "The remaining notes are on the crystal's structure and ground state.", "Without spin–orbit coupling, a narrow gap in r²SCAN+rVV10 of a compound of Sb, Te, Hg or Tl can be too wide as well as too narrow.", "With spin–orbit coupling a gap in r²SCAN+rVV10 is usually too narrow, so it needn't be nearer the real one than the gap without."], "values": {"sites": {"Sb1": {"isomer_shift_mm_per_s": -6.12, "quadrupole_coupling_mm_per_s": -9.74, "Vzz_1e21_V_per_m2": 22.2, "asymmetry": 0.84, "Vzz_axis": "at 87° to its shortest bond (to S)"}, "Sb2": {"isomer_shift_mm_per_s": -2.92, "quadrupole_coupling_mm_per_s": 11.47, "Vzz_1e21_V_per_m2": -26.2, "asymmetry": 0.23, "Vzz_axis": "at 46° to its shortest bond (to S)"}}, "mean_isomer_shift_mm_per_s": -4.52}, "structure": {"cell": {"a": 18.1, "b": 7.8, "c": 7.593}, "sites": [["Ba", "8c", 0.1098, 0.0139, 0], ["Sb", "4a", 0, 0, 0.4924], ["Sb", "4b", 0.25, 0.5124, 0.0779], ["S", "4b", 0.25, 0.7024, 0.4647], ["S", "8c", 0.0198, 0.7242, 0.2134], ["S", "8c", 0.1468, 0.1036, 0.4045]], "relaxed_in": "r²SCAN+rVV10", "starting_structure": "a calculated one from the Alexandria database"}, "ground_state": {"method": "r²SCAN+rVV10", "program": "dft", "energy_above_hull_meV_per_atom": 104, "magnetic_order": "none"}, "notes_on_the_results": {"notes": ["By Löwdin's projections, Sb1's valence shell holds 1.81 s and 2.37 p electrons, of which the p orbital along the axis of Vzz holds 0.74 electrons, and the two across it 0.81 each on average; Sb2's valence shell holds 1.70 s and 2.54 p electrons, of which the p orbital along the axis of Vzz holds 1.03 electrons, and the two across it 0.75 each on average. These counts move charge from anions to cations, so they compare only between sites with like neighbours, and to about 0.03 electron. In our tests such counts followed large changes of a gradient, but not always those of about 10%. In a few test crystals an s electron was worth about −19 mm/s of shift, and a p electron +1."]}, "run_times": {"this_property": ["r²SCAN+rVV10 single point with electric field gradients (18 atoms, 75 k-points): 16 s on 16 vCPUs (AMD EPYC).", "r²SCAN+rVV10 single point (18 atoms, 75 k-points): 23 s on 16 vCPUs (AMD EPYC).", "Together these used 10 vCPU-minutes."]}}